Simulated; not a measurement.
{"material": "amorphous In₀.₇Sc₀.₃O₁.₂₉N₀.₁₄ on Si", "family": "amorphous insulators on silicon, germanium and other cubic channels", "design": {"channel": "Si", "host": "In", "guest": "Sc", "share": 0.3, "nitrogen": 0.1}, "what": "one periodic stack of amorphous In₀.₇Sc₀.₃O₁.₂₉N₀.₁₄ and Si(001), with two interfaces", "formula": "In37Sc16N9O82Si88", "method": "A stack is periodic, with two abrupt interfaces on Si(001), and has no native oxide, interlayer, hydrogen or fixed charge. The insulator has just enough extra anions to take the electrons of the faces' cut bonds. The insulator was melted and quenched between the faces by the learned potential PET-MAD, with every mass set to 25 u, under restraints that keep the channel whole, its back bonds free of anions, the anions apart and the film unpolarised. Then r²SCAN relaxed it for up to about eight steps at one k-point, with the channel's inner planes held, and lined up the two sides by the potentials at their atoms. The insulator's edges are medians over 6 cells of the glass alone, which PET-MAD quenched and r²SCAN relaxed. They are from PBE0 with 1/ε∞ of exact exchange, in one snapshot of PET-MAD's zero-point and 300 K vibrations. The channel's edges are HSE06's at r²SCAN's lattice, with the valence edge raised as spin–orbit coupling raises r²SCAN's. The code is our DFT code, but for the channel's lattice and spin–orbit shift and the glass's ε∞, which are VASP's.", "check_against_measurements": {"summary": "This method failed its check, against internal photoemission from one group on 12 channels and photoemission from seven groups on silicon. Between channels, a change in the insulator's conduction edge over the channel's valence edge was 0.68 eV off (root mean square), where 0.5 was allowed and predicting no change gives 0.70. A change of insulator was 0.69 eV off for electrons, against 0.64, and 0.87 for holes, against 0.92. Without silica, both were about twice as far off as predicting no change. Against internal photoemission, the conduction edges of insulators other than silica lay 0.5 eV too low on silicon, on average, and 0.5 eV too high on germanium. Barriers for holes were 0.7 eV too high on average, and Al₂O₃'s and HfO₂'s on silicon 0.9 to 2.3 eV too high. Nine of the alloy channels weren't compared, SiGe among them. The channel's gap, which the barrier for electrons subtracts, is unchecked, as are the density, the permittivity and the bonds.", "properties": {}}, "caveats": ["The potential feels no long-range field, and it sets where the ions near the interface end up, and so the interface's dipole. Melting eight pairs again in r²SCAN moved their mean barriers by up to 0.7 eV, and the standard errors leave that out.", "A stack has a gap if r²SCAN gives it over 0.3 eV at its one k-point. The others are averaged in, and the mean is unsound if they are the majority.", "By our own rule, a cell is partly crystallised if its cations' strongest Bragg peak is over half a perfect crystal's. Glassy ones have 0.15 to 0.4 of it, and some lie between.", "The hybrid's gaps of these glasses can miss those of real films by about 2 eV either way. Silica's is 9.9 eV against a measured 8.9 (Afanas'ev and Stesmans, 2000)."], "this_stack": {"electron_barrier_ev": null, "hole_barrier_ev": null, "r2scan_gap_at_one_k_point_ev": 0.047}, "mean_of_all_stacks": {"electron_barrier_ev": null, "hole_barrier_ev": null, "percent_with_a_gap": 20.0}, "partly_crystallised": false, "strongest_bragg_peak_of_the_cations": 0.286, "mean_atom_of_the_channel_faces": {"bonds_to_insulator_anions": 2.0, "bonds_to_insulator_cations": 0.062, "bonds_along_the_face": 0.0, "share_with_under_four_bonds": 0.0}, "largest_force_left_ev_angstrom": 0.125, "quench_ps": 14.4, "structure_from_learned_potential": {"lattice_angstrom": [[10.88, 0.0, 0.0], [0.0, 10.88, 0.0], [0.0, 0.0, 32.803]], "sites_fractional": [["Si", 0.9771, 0.9829, 0.4168], ["Si", 0.2733, 0.2629, 0.4169], ["Si", 0.9695, 0.4787, 0.4222], ["Si", 0.2718, 0.7711, 0.4205], ["Si", 0.4805, 0.9792, 0.415], ["Si", 0.7732, 0.2592, 0.4173], ["Si", 0.4781, 0.4758, 0.4196], ["Si", 0.7836, 0.7596, 0.4186], ["Si", 0.121, 0.375, 0.3791], ["Si", 0.3771, 0.1239, 0.373], ["Si", 0.1261, 0.8738, 0.377], ["Si", 0.3736, 0.623, 0.3775], ["Si", 0.6252, 0.3709, 0.377], ["Si", 0.8755, 0.1226, 0.3731], ["Si", 0.6293, 0.8665, 0.3776], ["Si", 0.8784, 0.6186, 0.3738], ["Si", 0.0026, 0.2507, 0.3334], ["Si", 0.2469, 0.9992, 0.3328], ["Si", 0.0028, 0.7485, 0.3332], ["Si", 0.2466, 0.4996, 0.3347], ["Si", 0.5027, 0.2507, 0.3324], ["Si", 0.7465, 0.9974, 0.3331], ["Si", 0.5003, 0.7466, 0.3341], ["Si", 0.7466, 0.4984, 0.3332], ["Si", 0.125, 0.125, 0.2902], ["Si", 0.375, 0.375, 0.2902], ["Si", 0.125, 0.625, 0.2902], ["Si", 0.375, 0.875, 0.2902], ["Si", 0.625, 0.125, 0.2902], ["Si", 0.875, 0.375, 0.2902], ["Si", 0.625, 0.625, 0.2902], ["Si", 0.875, 0.875, 0.2902], ["Si", 0.0, 0.0, 0.2487], ["Si", 0.25, 0.25, 0.2487], ["Si", 0.0, 0.5, 0.2487], ["Si", 0.25, 0.75, 0.2487], ["Si", 0.5, 0.0, 0.2487], ["Si", 0.75, 0.25, 0.2487], ["Si", 0.5, 0.5, 0.2487], ["Si", 0.75, 0.75, 0.2487], ["Si", 0.125, 0.375, 0.2073], ["Si", 0.375, 0.125, 0.2073], ["Si", 0.125, 0.875, 0.2073], ["Si", 0.375, 0.625, 0.2073], ["Si", 0.625, 0.375, 0.2073], ["Si", 0.875, 0.125, 0.2073], ["Si", 0.625, 0.875, 0.2073], ["Si", 0.875, 0.625, 0.2073], ["Si", 0.0, 0.25, 0.1658], ["Si", 0.25, 0.0, 0.1658], ["Si", 0.0, 0.75, 0.1658], ["Si", 0.25, 0.5, 0.1658], ["Si", 0.5, 0.25, 0.1658], ["Si", 0.75, 0.0, 0.1658], ["Si", 0.5, 0.75, 0.1658], ["Si", 0.75, 0.5, 0.1658], ["Si", 0.125, 0.125, 0.1244], ["Si", 0.375, 0.375, 0.1244], ["Si", 0.125, 0.625, 0.1244], ["Si", 0.375, 0.875, 0.1244], ["Si", 0.625, 0.125, 0.1244], ["Si", 0.875, 0.375, 0.1244], ["Si", 0.625, 0.625, 0.1244], ["Si", 0.875, 0.875, 0.1244], ["Si", 0.006, 0.9946, 0.0811], ["Si", 0.243, 0.26, 0.0813], ["Si", 0.9973, 0.5034, 0.0797], ["Si", 0.2526, 0.753, 0.082], ["Si", 0.4945, 0.0032, 0.0824], ["Si", 0.7593, 0.2449, 0.0837], ["Si", 0.5028, 0.4982, 0.0826], ["Si", 0.7499, 0.7564, 0.082], ["Si", 0.1139, 0.3748, 0.0348], ["Si", 0.3814, 0.1448, 0.0421], ["Si", 0.1462, 0.887, 0.0366], ["Si", 0.3775, 0.6258, 0.0417], ["Si", 0.6505, 0.3863, 0.0448], ["Si", 0.8764, 0.1151, 0.0407], ["Si", 0.6198, 0.8788, 0.041], ["Si", 0.8864, 0.6491, 0.0385], ["Si", 0.0046, 0.216, 0.993], ["Si", 0.2464, 0.0498, 0.9958], ["Si", 0.0425, 0.7473, 0.9936], ["Si", 0.2361, 0.5243, 0.999], ["Si", 0.5456, 0.2441, 0.0059], ["Si", 0.7271, 0.0156, 0.9984], ["Si", 0.5225, 0.728, 0.9995], ["Si", 0.7495, 0.534, 0.9999], ["In", 0.1183, 0.7195, 0.8927], ["O", 0.51, 0.4459, 0.5619], ["O", 0.7627, 0.6927, 0.4616], ["Sc", 0.0231, 0.6593, 0.6115], ["O", 0.8926, 0.0187, 0.5929], ["O", 0.6889, 0.1873, 0.724], ["O", 0.6357, 0.4412, 0.9015], ["Sc", 0.1084, 0.4186, 0.5681], ["In", 0.3594, 0.5372, 0.8159], ["Sc", 0.8791, 0.2725, 0.7784], ["O", 0.1236, 0.302, 0.9083], ["Sc", 0.0901, 0.0907, 0.8231], ["O", 0.8455, 0.7041, 0.5995], ["In", 0.6878, 0.3775, 0.8437], ["O", 0.2572, 0.5275, 0.731], ["O", 0.3903, 0.8989, 0.7901], ["O", 0.4875, 0.7644, 0.9525], ["In", 0.8836, 0.8203, 0.8144], ["In", 0.3601, 0.0605, 0.7537], ["In", 0.2408, 0.8545, 0.666], ["Sc", 0.4241, 0.4226, 0.5077], ["O", 0.87, 0.4425, 0.8609], ["O", 0.7326, 0.4131, 0.7775], ["O", 0.0119, 0.0416, 0.4601], ["In", 0.3782, 0.2454, 0.8354], ["In", 0.4213, 0.5671, 0.6008], ["O", 0.1865, 0.3393, 0.6842], ["O", 0.5094, 0.3843, 0.8186], ["O", 0.9773, 0.285, 0.5303], ["O", 0.7465, 0.2132, 0.891], ["O", 0.2405, 0.1922, 0.4605], ["In", 0.4512, 0.8733, 0.5763], ["In", 0.767, 0.8736, 0.5823], ["In", 0.1883, 0.3433, 0.7516], ["Sc", 0.7604, 0.5284, 0.592], ["Sc", 0.6995, 0.0691, 0.8493], ["O", 0.1357, 0.6313, 0.9852], ["O", 0.2608, 0.088, 0.8517], ["N", 0.6021, 0.8892, 0.6191], ["Sc", 0.5876, 0.2817, 0.7661], ["O", 0.0148, 0.4106, 0.768], ["O", 0.6312, 0.6517, 0.7176], ["O", 0.0569, 0.5823, 0.6755], ["In", 0.0862, 0.1596, 0.499], ["Sc", 0.406, 0.2833, 0.6683], ["O", 0.7204, 0.2053, 0.81], ["In", 0.9788, 0.988, 0.6469], ["In", 0.0024, 0.3705, 0.66], ["In", 0.8953, 0.6416, 0.5022], ["O", 0.3411, 0.9696, 0.6217], ["O", 0.141, 0.0253, 0.6789], ["O", 0.2274, 0.7311, 0.465], ["O", 0.8939, 0.9215, 0.6998], ["In", 0.5897, 0.7442, 0.6618], ["O", 0.4758, 0.3588, 0.7249], ["In", 0.4533, 0.551, 0.7189], ["In", 0.8052, 0.3381, 0.5004], ["O", 0.6554, 0.6879, 0.8944], ["In", 0.6386, 0.8641, 0.9178], ["N", 0.9192, 0.6557, 0.7753], ["N", 0.6323, 0.1318, 0.9809], ["O", 0.309, 0.487, 0.9579], ["N", 0.5437, 0.0113, 0.886], ["O", 0.9381, 0.7017, 0.8663], ["O", 0.4995, 0.0209, 0.542], ["O", 0.3739, 0.8803, 0.4282], ["In", 0.3914, 0.9442, 0.8555], ["Sc", 0.4809, 0.1405, 0.9318], ["O", 0.0289, 0.8006, 0.9453], ["N", 0.1217, 0.1241, 0.9766], ["O", 0.792, 0.5049, 0.5319], ["O", 0.7497, 0.8967, 0.5217], ["N", 0.8691, 0.3678, 0.4388], ["In", 0.011, 0.533, 0.823], ["N", 0.8148, 0.4797, 0.9575], ["In", 0.8786, 0.2139, 0.586], ["O", 0.4755, 0.2548, 0.518], ["O", 0.8098, 0.9328, 0.8674], ["O", 0.0855, 0.8218, 0.6303], ["In", 0.5617, 0.8031, 0.7636], ["O", 0.3648, 0.7113, 0.56], ["In", 0.2378, 0.1275, 0.6], ["O", 0.2549, 0.3741, 0.8129], ["O", 0.2185, 0.0819, 0.5373], ["O", 0.5154, 0.519, 0.4649], ["In", 0.3773, 0.1031, 0.5006], ["In", 0.6661, 0.0539, 0.5037], ["In", 0.2107, 0.8123, 0.7969], ["O", 0.2038, 0.5404, 0.6063], ["O", 0.8779, 0.8744, 0.4269], ["O", 0.0408, 0.065, 0.8892], ["O", 0.9062, 0.2393, 0.9551], ["O", 0.1912, 0.1444, 0.7673], ["O", 0.1216, 0.5363, 0.8808], ["O", 0.9573, 0.4704, 0.6045], ["In", 0.0841, 0.639, 0.7373], ["In", 0.2185, 0.6526, 0.52], ["O", 0.4803, 0.1431, 0.7935], ["Sc", 0.7163, 0.3139, 0.9434], ["O", 0.9027, 0.2014, 0.6521], ["O", 0.373, 0.3681, 0.4331], ["O", 0.0959, 0.2581, 0.601], ["O", 0.4587, 0.6473, 0.7764], ["In", 0.8187, 0.5848, 0.9035], ["O", 0.4113, 0.4701, 0.6577], ["O", 0.3643, 0.2533, 0.9], ["O", 0.0166, 0.5529, 0.4621], ["O", 0.5715, 0.2043, 0.6438], ["O", 0.1799, 0.6263, 0.802], ["O", 0.726, 0.194, 0.4602], ["O", 0.5876, 0.9145, 0.7106], ["O", 0.392, 0.1113, 0.6959], ["O", 0.7227, 0.2045, 0.5432], ["O", 0.3313, 0.0418, 0.9525], ["O", 0.7124, 0.9051, 0.7885], ["In", 0.9205, 0.9594, 0.9211], ["O", 0.6064, 0.6095, 0.6176], ["O", 0.6202, 0.6129, 0.988], ["O", 0.8381, 0.4244, 0.6932], ["O", 0.2477, 0.4619, 0.5254], ["O", 0.2569, 0.8124, 0.863], ["O", 0.1781, 0.8144, 0.7294], ["O", 0.5197, 0.3137, 0.9616], ["O", 0.3832, 0.714, 0.6694], ["In", 0.0533, 0.9843, 0.7357], ["Sc", 0.5217, 0.5773, 0.9184], ["In", 0.7962, 0.5522, 0.7389], ["N", 0.049, 0.9205, 0.7999], ["O", 0.9207, 0.1146, 0.7543], ["In", 0.7306, 0.2806, 0.6692], ["In", 0.9448, 0.2699, 0.8897], ["Sc", 0.5539, 0.2724, 0.5775], ["Sc", 0.1967, 0.1394, 0.9142], ["Sc", 0.2563, 0.4291, 0.9035], ["O", 0.7292, 0.3481, 0.6068], ["O", 0.9759, 0.2301, 0.8287], ["O", 0.376, 0.2526, 0.6075], ["O", 0.0432, 0.6495, 0.5452], ["In", 0.7597, 0.0118, 0.7337], ["N", 0.7767, 0.9223, 0.9598], ["In", 0.5193, 0.0229, 0.658], ["O", 0.5167, 0.0419, 0.4589], ["O", 0.3898, 0.5473, 0.8788], ["Sc", 0.2318, 0.5194, 0.6673]]}, "structure_after_r2scan": {"lattice_angstrom": [[10.88, 0.0, 0.0], [0.0, 10.88, 0.0], [0.0, 0.0, 32.803]], "sites_fractional": [["Si", 0.9752, 0.9807, 0.4157], ["Si", 0.2693, 0.2612, 0.4153], ["Si", 0.9648, 0.4761, 0.4218], ["Si", 0.268, 0.7678, 0.4191], ["Si", 0.4742, 0.9791, 0.4146], ["Si", 0.7689, 0.2552, 0.4161], ["Si", 0.4758, 0.4738, 0.4188], ["Si", 0.7809, 0.7581, 0.4182], ["Si", 0.1175, 0.3742, 0.3783], ["Si", 0.3736, 0.1224, 0.3718], ["Si", 0.1238, 0.872, 0.3759], ["Si", 0.3727, 0.6214, 0.3766], ["Si", 0.6228, 0.3697, 0.3763], ["Si", 0.874, 0.1209, 0.3721], ["Si", 0.6266, 0.8674, 0.3778], ["Si", 0.8758, 0.617, 0.3731], ["Si", 0.0007, 0.2496, 0.333], ["Si", 0.2452, 0.9971, 0.3324], ["Si", 0.0005, 0.747, 0.333], ["Si", 0.2454, 0.4982, 0.3344], ["Si", 0.501, 0.2493, 0.3322], ["Si", 0.7449, 0.9955, 0.333], ["Si", 0.4996, 0.7464, 0.3342], ["Si", 0.7453, 0.4967, 0.333], ["Si", 0.125, 0.125, 0.2902], ["Si", 0.375, 0.375, 0.2902], ["Si", 0.125, 0.625, 0.2902], ["Si", 0.375, 0.875, 0.2902], ["Si", 0.625, 0.125, 0.2902], ["Si", 0.875, 0.375, 0.2902], ["Si", 0.625, 0.625, 0.2902], ["Si", 0.875, 0.875, 0.2902], ["Si", 0.0, 0.0, 0.2487], ["Si", 0.25, 0.25, 0.2487], ["Si", 0.0, 0.5, 0.2487], ["Si", 0.25, 0.75, 0.2487], ["Si", 0.5, 0.0, 0.2487], ["Si", 0.75, 0.25, 0.2487], ["Si", 0.5, 0.5, 0.2487], ["Si", 0.75, 0.75, 0.2487], ["Si", 0.125, 0.375, 0.2073], ["Si", 0.375, 0.125, 0.2073], ["Si", 0.125, 0.875, 0.2073], ["Si", 0.375, 0.625, 0.2073], ["Si", 0.625, 0.375, 0.2073], ["Si", 0.875, 0.125, 0.2073], ["Si", 0.625, 0.875, 0.2073], ["Si", 0.875, 0.625, 0.2073], ["Si", 0.0, 0.25, 0.1658], ["Si", 0.25, 0.0, 0.1658], ["Si", 0.0, 0.75, 0.1658], ["Si", 0.25, 0.5, 0.1658], ["Si", 0.5, 0.25, 0.1658], ["Si", 0.75, 0.0, 0.1658], ["Si", 0.5, 0.75, 0.1658], ["Si", 0.75, 0.5, 0.1658], ["Si", 0.125, 0.125, 0.1244], ["Si", 0.375, 0.375, 0.1244], ["Si", 0.125, 0.625, 0.1244], ["Si", 0.375, 0.875, 0.1244], ["Si", 0.625, 0.125, 0.1244], ["Si", 0.875, 0.375, 0.1244], ["Si", 0.625, 0.625, 0.1244], ["Si", 0.875, 0.875, 0.1244], ["Si", 0.0044, 0.9951, 0.081], ["Si", 0.2423, 0.2593, 0.0812], ["Si", 0.9973, 0.5028, 0.0799], ["Si", 0.2514, 0.7527, 0.0822], ["Si", 0.4941, 0.0022, 0.0825], ["Si", 0.7585, 0.2442, 0.0835], ["Si", 0.5025, 0.4979, 0.083], ["Si", 0.7501, 0.7555, 0.0819], ["Si", 0.1104, 0.3722, 0.0344], ["Si", 0.3792, 0.1425, 0.0417], ["Si", 0.1431, 0.8851, 0.0364], ["Si", 0.3742, 0.6225, 0.0422], ["Si", 0.647, 0.3835, 0.0443], ["Si", 0.8725, 0.1124, 0.0398], ["Si", 0.6167, 0.8751, 0.0408], ["Si", 0.8839, 0.6455, 0.038], ["Si", 0.0007, 0.2137, 0.9927], ["Si", 0.2424, 0.0466, 0.9962], ["Si", 0.0406, 0.7422, 0.9939], ["Si", 0.2335, 0.521, 0.9997], ["Si", 0.5407, 0.2431, 0.005], ["Si", 0.7222, 0.0112, 0.9982], ["Si", 0.5182, 0.7224, 0.0], ["Si", 0.7463, 0.53, 0.9996], ["In", 0.1089, 0.7083, 0.8942], ["O", 0.497, 0.4453, 0.5636], ["O", 0.7589, 0.6897, 0.4607], ["Sc", 0.0104, 0.6524, 0.6103], ["O", 0.8758, 0.0134, 0.5906], ["O", 0.6598, 0.1668, 0.7199], ["O", 0.6336, 0.4363, 0.8996], ["Sc", 0.0967, 0.418, 0.5669], ["In", 0.3456, 0.5303, 0.8179], ["Sc", 0.8716, 0.2639, 0.7785], ["O", 0.1178, 0.2916, 0.9049], ["Sc", 0.0833, 0.0766, 0.8248], ["O", 0.8354, 0.6973, 0.5937], ["In", 0.6786, 0.3661, 0.8424], ["O", 0.246, 0.5242, 0.7296], ["O", 0.3783, 0.8861, 0.7895], ["O", 0.4792, 0.7576, 0.9531], ["In", 0.8725, 0.8108, 0.8136], ["In", 0.3464, 0.0481, 0.7524], ["In", 0.224, 0.8535, 0.6629], ["Sc", 0.4182, 0.4244, 0.5092], ["O", 0.8628, 0.4321, 0.8587], ["O", 0.7209, 0.398, 0.7751], ["O", 0.0123, 0.0383, 0.4587], ["In", 0.368, 0.236, 0.8354], ["In", 0.4107, 0.5704, 0.6029], ["O", 0.1783, 0.3346, 0.6824], ["O", 0.5006, 0.3704, 0.8182], ["O", 0.9659, 0.284, 0.528], ["O", 0.739, 0.2061, 0.8901], ["O", 0.2344, 0.1961, 0.4593], ["In", 0.4362, 0.8691, 0.5757], ["In", 0.7506, 0.867, 0.5804], ["In", 0.1813, 0.3354, 0.7505], ["Sc", 0.7472, 0.5224, 0.5912], ["Sc", 0.6923, 0.0604, 0.8502], ["O", 0.1351, 0.628, 0.9833], ["O", 0.2548, 0.078, 0.8514], ["N", 0.5877, 0.8829, 0.6181], ["Sc", 0.5741, 0.2633, 0.7655], ["O", 0.0065, 0.3992, 0.7679], ["O", 0.6155, 0.6349, 0.7163], ["O", 0.0456, 0.5766, 0.6738], ["In", 0.0779, 0.1626, 0.4974], ["Sc", 0.3826, 0.274, 0.6677], ["O", 0.7093, 0.1913, 0.8081], ["In", 0.9581, 0.9808, 0.6454], ["In", 0.9921, 0.3631, 0.6589], ["In", 0.8857, 0.6324, 0.5028], ["O", 0.3234, 0.9658, 0.6185], ["O", 0.1221, 0.0232, 0.675], ["O", 0.2209, 0.7257, 0.463], ["O", 0.8805, 0.9116, 0.6986], ["In", 0.5722, 0.7387, 0.6625], ["O", 0.4456, 0.3361, 0.7274], ["In", 0.446, 0.5276, 0.7225], ["In", 0.7936, 0.3323, 0.499], ["O", 0.6459, 0.6809, 0.8947], ["In", 0.6266, 0.8553, 0.9194], ["N", 0.9084, 0.6456, 0.7743], ["N", 0.6277, 0.1289, 0.981], ["O", 0.3061, 0.4804, 0.9586], ["N", 0.5352, 0.0029, 0.8862], ["O", 0.9309, 0.6898, 0.8652], ["O", 0.4872, 0.0169, 0.5411], ["O", 0.3704, 0.8764, 0.4263], ["In", 0.3835, 0.9319, 0.8554], ["Sc", 0.4738, 0.1326, 0.9321], ["O", 0.0201, 0.7935, 0.9457], ["N", 0.1193, 0.123, 0.9767], ["O", 0.7775, 0.4975, 0.5303], ["O", 0.7359, 0.8938, 0.5197], ["N", 0.8629, 0.3651, 0.4367], ["In", 0.004, 0.526, 0.8223], ["N", 0.8075, 0.474, 0.9566], ["In", 0.8674, 0.2093, 0.5847], ["O", 0.4693, 0.2559, 0.5179], ["O", 0.8054, 0.9256, 0.8657], ["O", 0.0675, 0.8169, 0.6276], ["In", 0.5481, 0.791, 0.764], ["O", 0.3562, 0.7049, 0.557], ["In", 0.2199, 0.1231, 0.5998], ["O", 0.2461, 0.3649, 0.8114], ["O", 0.2064, 0.0857, 0.5361], ["O", 0.51, 0.5142, 0.4644], ["In", 0.3673, 0.1056, 0.5011], ["In", 0.6527, 0.0524, 0.5037], ["In", 0.1971, 0.8062, 0.7964], ["O", 0.1922, 0.533, 0.6054], ["O", 0.8764, 0.8718, 0.4249], ["O", 0.0359, 0.0525, 0.8893], ["O", 0.9028, 0.2348, 0.9541], ["O", 0.1764, 0.1334, 0.7657], ["O", 0.1195, 0.5271, 0.8795], ["O", 0.9433, 0.4652, 0.6038], ["In", 0.0722, 0.6365, 0.7359], ["In", 0.2104, 0.6453, 0.5183], ["O", 0.4655, 0.1305, 0.7927], ["Sc", 0.7121, 0.3085, 0.9435], ["O", 0.8881, 0.1941, 0.6504], ["O", 0.3694, 0.367, 0.4288], ["O", 0.0787, 0.2548, 0.5994], ["O", 0.4534, 0.6296, 0.7781], ["In", 0.8085, 0.5754, 0.9021], ["O", 0.4038, 0.4612, 0.6591], ["O", 0.3569, 0.2439, 0.9002], ["O", 0.01, 0.5499, 0.4618], ["O", 0.5557, 0.2011, 0.6421], ["O", 0.1695, 0.6196, 0.8006], ["O", 0.7201, 0.1882, 0.4582], ["O", 0.571, 0.8972, 0.7088], ["O", 0.3735, 0.0978, 0.6936], ["O", 0.7121, 0.2015, 0.542], ["O", 0.3253, 0.0339, 0.9526], ["O", 0.7019, 0.8925, 0.7871], ["In", 0.9118, 0.9499, 0.9204], ["O", 0.599, 0.6058, 0.618], ["O", 0.6161, 0.608, 0.9876], ["O", 0.8255, 0.4152, 0.6916], ["O", 0.2378, 0.4548, 0.5234], ["O", 0.2414, 0.8061, 0.8625], ["O", 0.1668, 0.8113, 0.7266], ["O", 0.5171, 0.31, 0.9597], ["O", 0.3591, 0.7051, 0.6585], ["In", 0.0418, 0.9846, 0.7341], ["Sc", 0.5161, 0.5654, 0.9198], ["In", 0.7838, 0.5417, 0.7382], ["N", 0.0348, 0.9138, 0.7973], ["O", 0.9027, 0.114, 0.7484], ["In", 0.7173, 0.2711, 0.6686], ["In", 0.9374, 0.2628, 0.8888], ["Sc", 0.5411, 0.271, 0.5787], ["Sc", 0.1898, 0.1296, 0.9145], ["Sc", 0.2503, 0.4196, 0.9049], ["O", 0.7156, 0.3421, 0.6056], ["O", 0.9633, 0.2107, 0.8284], ["O", 0.3589, 0.2488, 0.6064], ["O", 0.0368, 0.6312, 0.5444], ["In", 0.7457, 0.9997, 0.7331], ["N", 0.7679, 0.9178, 0.9588], ["In", 0.5097, 0.0185, 0.6576], ["O", 0.5054, 0.0448, 0.458], ["O", 0.3841, 0.5351, 0.8799], ["Sc", 0.2247, 0.5219, 0.6668]]}, "definitions": "The barrier for holes is the channel's valence edge less the insulator's, and that for electrons is the insulator's conduction edge less the channel's. By our own rule, the glass's valence edge passes over one filled level for every 20 anions, which in oxides usually puts it 0.2 to 0.7 eV under the highest, and with nitrogen can put it further. Its conduction edge passes over up to as many empty levels that are spread over fewer than ten atoms.", "notes_on_the_results": {"why_null": "Most of this design's stacks have no gap, so charge can cross their interfaces and pin the line-up. The mean barriers are left null, as are those of each stack with no gap."}, "run_times": ["r²SCAN and HSE06 on the channel's crystal in our DFT code (8 atoms): 26 s on 16 vCPUs (Intel Xeon).", "melt, quench and vibrations of the glass with PET-MAD, 6 runs (114 atoms): 2,376 to 3,893 s each on 4 vCPUs (AMD EPYC).", "r²SCAN relaxation of the glass in our DFT code, 6 runs (114 atoms): 214 to 729 s each on 16 vCPUs (AMD EPYC, Intel Xeon).", "levels of the glass in our DFT code, once with HSE06 and twice with dielectric-dependent PBE0, 6 runs (114 atoms): 359 to 646 s each on 16 vCPUs (AMD EPYC).", "melt and quench of the insulator on the channel with PET-MAD, 10 runs (232 atoms): 570 to 1,318 s each on 16 vCPUs (AMD EPYC, Intel Xeon).", "r²SCAN relaxation of the stack in our DFT code, 10 runs (232 atoms): 145 to 749 s each on 16 vCPUs (AMD EPYC, Intel Xeon)."]}